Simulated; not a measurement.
{"case": "F as an interstitial at the interface of SiO₂ on Si(110), abrupt model", "method": "The results below are calculated by density functional theory, and not measured. Each follows the name of its functional. The learned potential PET-MAD relaxed 337 starting structures. From its lowest, the roomiest holes and displacements of the best, r²SCAN in our DFT code (PAW, 500 eV, Gaussian smearing of 0.1 eV) relaxed 41 to 0.02 eV/Å on a shifted 3×3 k-mesh, and gave the listed sites' values on 6×5. The slab has a dipole correction. Its two ends are held, at the distance that PET-MAD's relaxation or else the clean cell gave, unless r²SCAN's stress across it was over 0.3 GPa and so reset that. HSE06, also in our DFT code, ran on the whole cell at r²SCAN's structures. Its value is its difference from r²SCAN on 3×3, added to r²SCAN's. Taking that on 2×2 instead moves the energies and shifts that are given by up to 0.01 eV. For the lower density, only each region's lowest site, and any undistorted rival of a distorted one, were relaxed again by r²SCAN in a wider cell, with spin where they had it and values on 3×3. The meshes leave a change of under about 0.03 eV between the densities unresolved. A site has spin only where a moment is given, but HSE06 also allows it on the others that have no wide gap. Nothing has spin–orbit coupling.", "check_against_measurements": "This method failed its check against measurements: at Si/SiO₂, r²SCAN missed six segregation energies from silicon's interior by 0.46 eV (root mean square), binding all five donors and acceptors 0.4 to 0.5 eV too weakly, and HSE06 did no better. Four energies that involve the oxide's interior put the dopant 2.5 to 4.6 eV too high there, and five potential steps missed measured changes in the band offset, mostly at unknown densities of dopant, by 1.06 eV, against 0.64 eV for guessing no change. No measurement tested the offsets themselves, which site is lowest, or any interface but SiO₂ on Si and on SiC.", "numerical_checks": "In 13 cases at insulators, r²SCAN single points in VASP came within 0.06 eV of our DFT code's for one segregation energy each and any shift, and a finer k-mesh moved those by up to 0.03 eV. A longer search found one lower site for that energy, of N by 0.18 eV, and a form of Se in Si that only a dense sheet can take.", "limits": "This is one ordered interface at 0 K, with one dopant atom in each cell. It has no steps, dislocations, vacancies, clusters or second phases, which can dominate a real sample, and nothing tests whether so much of the dopant would dissolve.", "interface": "Calculated figures here are r²SCAN's, unless another method is named. The slab has 30 Å of Si(110), at r²SCAN's lattice constant (a = 5.444 Å), under 16 Å of SiO₂. The oxide is one small network of SiO₄ tetrahedra, of about 2.2 g/cm³ on average, which stands in for the glass but repeats with the cell. The middle of its widest cage is about 2.9 Å from the nearest atom. No bond dangles, and hydrogen closes both outer faces. The cell has six Si atoms that bond both to O and to the semiconductor, with which they are counted. They lie in one plane, and each has one O neighbour. It is from 176 networks that were annealed by switching bonds under a model of springs. Of the denser ones with this bonding, the learned potential PET-MAD picked and annealed four of low energy, and r²SCAN's energies chose among those. A real interface has many local structures, and this is only one. It was relaxed in r²SCAN with its top free, and its outer atoms at both ends are held from then on. Two dozen coolings of 3 ps with PET-MAD, which began at 700 to 1900 K, all returned to it.", "definitions": "The segregation energy is that of the cell with F on the lowest site found at the interface, less that with it on the lowest found in one side's interior, both as an interstitial. It is negative where the dopant prefers the interface, which reaches from about 3.6 Å under the boundary to 3.0 Å over it. The boundary is the height at which Si, below, meets SiO₂. The energies in sites count from that lowest site at the interface. Every cell is neutral and has one dopant, so in an interior too the dopants form a sheet. Its carriers can pass to the other side, 1 to 2 nm away, so that reference isn't a bulk crystal's at a set Fermi level. The shift, or potential step, is the rise that the dopant gives to the bands of SiO₂ against those of Si, from the electrostatic potential at each side's deep atoms. F was also tried in place of O or Si, with DFT only where the potential put that near the lowest. Sites that replace different atoms are compared at the chemical potentials that the crystals Si and SiO₂ set, which is the oxygen-poor limit, with silica or germania in the quartz form.", "warnings": ["Some of these results are doubtful; see the notes after them."], "dopant_density_in_1e14_per_cm2": 1.59, "segregation_energy_eV": {"from the interior of Si": {"r2SCAN": -1.22, "HSE06": -1.22}, "from the interior of SiO₂": {"r2SCAN": null, "HSE06": null}}, "potential_step_eV": {"r2SCAN": 0.25, "HSE06": 0.27}, "lowest_site_at_the_interface": {"relaxed_in": "r2SCAN", "place": "the interface", "sort": "as an interstitial", "height_over_the_boundary_A": 1.6, "neighbours": "1 Si at 1.60 Å", "largest_move_of_another_atom_A": 1.1, "moment_muB": {"r2SCAN": 1.0}}, "partition_energy_eV": {"inside SiO₂ less inside Si": {"r2SCAN": null, "HSE06": null}}, "at_a_lower_density_in_r2SCAN": {"dopant_density_in_1e14_per_cm2": 0.8, "segregation_energy_eV": {"from the interior of Si": -1.33, "from the interior of SiO₂": null}, "potential_step_eV": 0.13, "neighbours_at_the_interface": "1 Si at 1.60 Å"}, "over_all_sorts_of_site_in_r2SCAN": {"lowest_sort": {"at the interface": "in place of O", "inside Si": "as an interstitial"}, "segregation_energy_eV": {"from the interior of Si": -2.53}, "potential_step_eV": -0.33}, "sites": [{"relaxed_in": "r2SCAN", "place": "the interior of Si", "sort": "as an interstitial", "height_over_the_boundary_A": -13.1, "neighbours": "2 Si at 1.77 Å", "counts_as_the_interface": false, "energy_eV": {"r2SCAN": 1.22, "HSE06": 1.22}}, {"relaxed_in": "r2SCAN", "place": "the interface", "sort": "as an interstitial", "height_over_the_boundary_A": 0.0, "neighbours": "2 Si at 1.76 to 1.81 Å", "counts_as_the_interface": true, "energy_eV": {"r2SCAN": 0.46}, "potential_step_eV": {"r2SCAN": -0.88}}, {"relaxed_in": "r2SCAN", "place": "the interface", "sort": "as an interstitial", "height_over_the_boundary_A": 0.4, "neighbours": "1 Si at 1.63 Å", "moment_muB": {"r2SCAN": 1.0}, "counts_as_the_interface": true, "energy_eV": {"r2SCAN": 0.13, "HSE06": 0.15}, "potential_step_eV": {"r2SCAN": -0.04, "HSE06": -0.03}}, {"relaxed_in": "r2SCAN", "place": "the interface", "sort": "as an interstitial", "height_over_the_boundary_A": 1.6, "neighbours": "1 Si at 1.60 Å", "largest_move_of_another_atom_A": 1.1, "moment_muB": {"r2SCAN": 1.0}, "counts_as_the_interface": true, "energy_eV": {"r2SCAN": 0.0, "HSE06": 0.0}, "potential_step_eV": {"r2SCAN": 0.25, "HSE06": 0.27}}, {"relaxed_in": "r2SCAN", "place": "the interface", "sort": "as an interstitial", "height_over_the_boundary_A": 1.7, "neighbours": "1 Si at 1.61 Å", "largest_move_of_another_atom_A": 1.0, "moment_muB": {"r2SCAN": 1.0}, "counts_as_the_interface": true, "energy_eV": {"r2SCAN": 0.18}, "potential_step_eV": {"r2SCAN": 0.19}}, {"relaxed_in": "r2SCAN", "place": "the interface", "sort": "in place of O", "height_over_the_boundary_A": 1.7, "neighbours": "1 Si at 1.58 Å", "replaces_atom": 171, "moved_off_that_site_A": 1.0, "moment_muB": {"r2SCAN": 1.0}, "counts_as_the_interface": true, "energy_eV": {"r2SCAN": -1.31, "HSE06": -1.42}, "potential_step_eV": {"r2SCAN": -0.33, "HSE06": -0.36}}, {"relaxed_in": "r2SCAN", "place": "the interior of SiO₂", "sort": "as an interstitial", "height_over_the_boundary_A": 6.6, "neighbours": "1 Si at 1.70 Å", "counts_as_the_interface": false, "energy_eV": {"r2SCAN": 2.31}, "raises_the_upper_ends_levels_against_the_lowers_by_eV": {"r2SCAN": 2.77}}, {"relaxed_in": "r2SCAN", "place": "the interior of SiO₂", "sort": "as an interstitial", "height_over_the_boundary_A": 7.4, "neighbours": "1 Si at 1.67 Å", "moment_muB": {"r2SCAN": 0.5}, "counts_as_the_interface": false, "energy_eV": {"r2SCAN": 2.33}, "raises_the_upper_ends_levels_against_the_lowers_by_eV": {"r2SCAN": 2.63}}, {"relaxed_in": "r2SCAN", "place": "the interior of SiO₂", "sort": "in place of O", "height_over_the_boundary_A": 7.7, "neighbours": "2 Si at 1.74 to 1.77 Å", "replaces_atom": 151, "counts_as_the_interface": false, "energy_eV": {"r2SCAN": 1.94}, "raises_the_upper_ends_levels_against_the_lowers_by_eV": {"r2SCAN": -2.91}}, {"relaxed_in": "r2SCAN", "place": "the interior of SiO₂", "sort": "in place of O", "height_over_the_boundary_A": 8.0, "neighbours": "2 Si at 1.75 Å", "replaces_atom": 167, "counts_as_the_interface": false, "energy_eV": {"r2SCAN": 1.85}, "raises_the_upper_ends_levels_against_the_lowers_by_eV": {"r2SCAN": -2.89}}], "change_in_an_electrons_potential_energy": {"about": "In r²SCAN, with the dopant on that lowest site: the median over the other atoms in slices of 4 Å, against the deep atoms of Si.", "height_over_the_boundary_A": [-30, -27, -23, -18, -13, -9, -5, -2, 2, 6, 10, 14, 16], "eV": [0.0, 0.0, 0.0, 0.0, 0.0, 0.0, 0.01, 0.04, 0.19, 0.28, 0.25, 0.25, 0.25]}, "why_null": ["For r²SCAN's segregation energy from SiO₂, HSE06's segregation energy from SiO₂, r²SCAN's partition energy, HSE06's partition energy and the lower density's energy from SiO₂: inside SiO₂ the dopant trades charge with Si, so that its energy there is largely that of charging the slab, and depends on its depth."], "structures": {"about": "Cartesian positions in Å, both relaxed in r²SCAN. The doped one has the lowest site at the interface, and began from PET-MAD's relaxed structure. Atoms count from 1.", "cell": [[6.668, 0.0, 0.0], [0.0, 9.4299, 0.0], [0.0, 0.0, 60.9829]], "boundary_z": 37.24, "held_atoms": [91, 92, 93, 94, 95, 96, 97, 98, 99, 100, 101, 102, 104, 106, 117, 118, 125, 126, 127, 128, 137, 143, 154, 155, 166], "clean": ["Si 4.571 6.279 36.645", "Si 4.229 8.581 36.469", "Si 6.435 0.035 36.541", "Si 2.240 3.144 36.678", "Si 2.342 5.548 36.614", "Si 6.650 2.376 36.576", "Si 3.304 2.419 34.663", "Si 5.580 3.126 34.613", "Si 3.209 0.052 34.579", "Si 1.186 6.282 34.656", "Si 5.652 5.469 34.716", "Si 0.985 8.660 34.629", "Si 2.216 3.166 32.716", "Si 4.475 6.299 32.797", "Si 4.385 8.659 32.703", "Si 2.254 5.518 32.715", "Si 6.608 0.000 32.681", "Si 0.001 2.353 32.690", "Si 5.564 5.518 30.839", "Si 5.549 3.158 30.787", "Si 1.079 8.649 30.774", "Si 1.122 6.297 30.797", "Si 3.300 0.005 30.772", "Si 3.328 2.365 30.798", "Si 4.448 6.295 28.897", "Si 4.425 8.651 28.858", "Si 6.644 0.012 28.855", "Si 2.217 3.151 28.871", "Si 2.225 5.507 28.873", "Si 6.659 2.371 28.864", "Si 3.327 2.365 26.945", "Si 5.549 3.153 26.941", "Si 3.319 0.007 26.935", "Si 1.109 6.295 26.949", "Si 5.553 5.510 26.962", "Si 1.097 8.653 26.938", "Si 2.216 3.151 25.020", "Si 4.441 6.294 25.031", "Si 4.435 8.651 25.015", "Si 2.218 5.509 25.023", "Si 6.657 0.008 25.014", "Si 6.661 2.366 25.018", "Si 5.551 5.508 23.102", "Si 5.550 3.151 23.094", "Si 1.103 8.651 23.092", "Si 1.106 6.293 23.097", "Si 3.326 0.007 23.091", "Si 3.328 2.364 23.095", "Si 4.440 6.293 21.175", "Si 4.439 8.650 21.168", "Si 6.661 0.006 21.167", "Si 2.217 3.149 21.170", "Si 2.217 5.507 21.172", "Si 6.662 2.364 21.169", "Si 3.329 2.363 19.245", "Si 5.552 3.149 19.244", "Si 3.329 0.005 19.243", "Si 1.107 6.292 19.246", "Si 5.552 5.506 19.248", "Si 1.106 8.649 19.244", "Si 2.219 3.148 17.320", "Si 4.442 6.291 17.322", "Si 4.441 8.648 17.319", "Si 2.219 5.505 17.321", "Si 6.664 0.004 17.319", "Si 6.664 2.362 17.320", "Si 5.553 5.504 15.397", "Si 5.554 3.147 15.395", "Si 1.108 8.648 15.395", "Si 1.108 6.290 15.396", "Si 3.331 0.003 15.394", "Si 3.331 2.361 15.396", "Si 4.443 6.289 13.471", "Si 4.443 8.647 13.470", "Si 6.666 0.003 13.470", "Si 2.220 3.146 13.470", "Si 2.220 5.503 13.471", "Si 6.666 2.360 13.471", "Si 3.333 2.359 11.547", "Si 5.555 3.145 11.547", "Si 3.332 0.002 11.546", "Si 1.109 6.289 11.547", "Si 5.555 5.502 11.547", "Si 1.110 8.646 11.547", "Si 2.221 3.145 9.626", "Si 4.443 6.288 9.626", "Si 4.446 8.644 9.626", "Si 2.223 5.501 9.627", "Si 6.666 0.002 9.626", "Si 0.001 2.357 9.626", "Si 5.557 5.501 7.713", "Si 5.557 3.143 7.713", "Si 1.111 8.644 7.713", "Si 1.111 6.287 7.713", "Si 3.334 0.000 7.713", "Si 3.334 2.357 7.713", "H 4.857 5.996 6.500", "H 6.257 2.648 6.500", "H 0.411 9.139 6.500", "H 1.811 5.792 6.500", "H 4.034 8.935 6.500", "H 2.634 2.852 6.500", "Si 4.274 1.048 41.180", "Si 6.272 7.637 53.025", "Si 4.802 2.743 46.006", "Si 1.332 0.347 51.787", "Si 0.425 6.705 47.900", "Si 3.953 4.402 43.784", "Si 2.494 8.519 49.244", "Si 0.577 8.476 45.537", "Si 4.828 5.593 39.703", "Si 6.190 1.071 43.746", "Si 1.871 2.492 42.396", "Si 2.249 1.293 47.078", "Si 6.578 4.804 42.022", "Si 1.967 6.720 43.481", "Si 3.644 4.397 51.388", "Si 1.376 5.058 53.202", "Si 4.918 6.892 50.216", "Si 0.308 3.654 47.938", "Si 3.022 7.815 40.930", "Si 0.970 3.230 50.886", "Si 4.476 2.793 38.754", "Si 1.809 8.033 38.304", "H 2.606 0.671 52.447", "H 4.770 3.609 51.876", "H 1.354 4.396 54.510", "H 5.333 7.725 54.144", "O 3.150 8.764 37.726", "O 1.012 1.420 43.235", "O 1.479 2.662 47.446", "O 5.158 1.238 42.516", "O 6.112 6.730 49.164", "O 3.151 2.434 37.880", "O 2.795 1.695 41.339", "O 1.851 7.340 48.343", "O 2.905 5.140 52.645", "O 1.627 7.459 44.861", "O 4.143 4.142 39.559", "O 6.168 5.502 40.614", "O 6.495 7.634 46.705", "O 0.851 3.527 41.676", "O 5.483 7.236 51.678", "O 4.911 1.679 39.835", "O 5.569 3.108 47.370", "O 1.568 8.754 50.550", "O 3.301 5.856 43.693", "O 0.481 8.817 37.865", "O 3.603 1.708 46.306", "O 6.211 9.009 44.397", "O 5.806 2.084 44.934", "O 5.246 4.325 42.812", "O 2.604 0.478 48.426", "O 0.521 4.199 52.108", "O 0.326 9.074 52.838", "O 2.570 3.403 50.676", "O 1.343 0.333 46.149", "O 1.835 8.144 39.901", "O 2.863 3.289 43.377", "O 5.754 3.048 37.795", "O 0.614 5.165 47.426", "O 4.194 8.904 40.903", "O 3.713 6.426 40.514", "O 0.188 3.654 49.548", "O 2.327 7.825 42.374", "O 0.743 6.530 53.349", "O 4.311 4.130 45.334", "O 1.723 6.467 37.855", "O 0.627 1.699 51.241", "O 3.970 8.090 49.709", "O 5.160 6.146 38.209", "O 4.092 5.506 50.300", "O 0.724 5.819 42.975"], "doped": ["Si 4.591 6.209 36.580", "Si 4.342 8.535 36.353", "Si 6.527 0.036 36.351", "Si 1.635 3.464 37.518", "Si 2.320 5.590 36.605", "Si 6.480 2.362 36.452", "Si 3.410 2.305 34.399", "Si 5.609 3.135 34.435", "Si 3.288 -0.036 34.446", "Si 1.219 6.216 34.561", "Si 5.658 5.464 34.598", "Si 1.061 8.593 34.487", "Si 2.252 3.121 32.552", "Si 4.505 6.260 32.658", "Si 4.441 8.613 32.543", "Si 2.284 5.474 32.602", "Si 6.662 -0.045 32.550", "Si 0.042 2.311 32.538", "Si 5.598 5.475 30.702", "Si 5.587 3.116 30.637", "Si 1.121 8.611 30.634", "Si 1.157 6.256 30.674", "Si 3.341 -0.029 30.626", "Si 3.367 2.328 30.629", "Si 4.481 6.257 28.760", "Si 4.461 8.614 28.712", "Si 6.682 -0.026 28.714", "Si 2.249 3.119 28.712", "Si 2.254 5.475 28.738", "Si 6.693 2.333 28.711", "Si 3.358 2.332 26.789", "Si 5.580 3.120 26.792", "Si 3.352 -0.026 26.789", "Si 1.139 6.263 26.811", "Si 5.582 5.478 26.819", "Si 1.129 8.620 26.792", "Si 2.244 3.122 24.868", "Si 4.469 6.264 24.887", "Si 4.463 8.622 24.867", "Si 2.244 5.480 24.879", "Si 6.686 -0.021 24.868", "Si 6.689 2.337 24.867", "Si 5.575 5.482 22.955", "Si 5.575 3.125 22.944", "Si 1.128 8.625 22.944", "Si 1.131 6.267 22.953", "Si 3.351 -0.019 22.943", "Si 3.352 2.338 22.943", "Si 4.462 6.270 21.028", "Si 4.460 8.627 21.018", "Si 6.683 -0.017 21.020", "Si 2.239 3.127 21.019", "Si 2.238 5.484 21.024", "Si 6.684 2.341 21.018", "Si 3.348 2.343 19.093", "Si 5.571 3.129 19.094", "Si 3.348 -0.015 19.094", "Si 1.126 6.272 19.098", "Si 5.570 5.487 19.099", "Si 1.124 8.630 19.093", "Si 2.234 3.131 17.169", "Si 4.457 6.275 17.173", "Si 4.456 8.632 17.168", "Si 2.234 5.489 17.171", "Si 6.679 -0.012 17.169", "Si 6.679 2.346 17.168", "Si 5.565 5.491 15.245", "Si 5.566 3.134 15.244", "Si 1.120 8.635 15.243", "Si 1.121 6.277 15.245", "Si 3.343 -0.010 15.244", "Si 3.343 2.348 15.243", "Si 4.453 6.279 13.320", "Si 4.452 8.637 13.317", "Si 6.675 -0.007 13.319", "Si 2.230 3.136 13.319", "Si 2.229 5.494 13.318", "Si 6.674 2.350 13.317", "Si 3.339 2.353 11.393", "Si 5.561 3.139 11.395", "Si 3.338 -0.005 11.394", "Si 1.116 6.282 11.395", "Si 5.561 5.496 11.394", "Si 1.116 8.639 11.394", "Si 2.224 3.142 9.473", "Si 4.446 6.285 9.473", "Si 4.448 8.641 9.471", "Si 2.225 5.498 9.472", "Si 6.669 -0.002 9.473", "Si 0.003 2.354 9.472", "Si 5.557 5.501 7.558", "Si 5.557 3.143 7.558", "Si 1.111 8.644 7.558", "Si 1.111 6.287 7.558", "Si 3.334 0.000 7.558", "Si 3.334 2.357 7.558", "H 4.857 5.996 6.345", "H 6.257 2.648 6.345", "H 0.411 9.139 6.345", "H 1.811 5.792 6.345", "H 4.034 8.935 6.345", "H 2.634 2.852 6.345", "Si 4.198 1.031 41.227", "Si 6.272 7.637 53.025", "Si 4.757 2.781 46.014", "Si 1.332 0.347 51.787", "Si 0.425 6.704 47.898", "Si 3.845 4.395 43.789", "Si 2.491 8.520 49.242", "Si 0.529 8.496 45.519", "Si 4.834 5.562 39.634", "Si 6.116 1.093 43.772", "Si 1.781 2.473 42.426", "Si 2.220 1.293 47.074", "Si 6.464 4.773 42.046", "Si 1.845 6.682 43.430", "Si 3.644 4.397 51.388", "Si 1.376 5.058 53.202", "Si 4.916 6.895 50.215", "Si 0.282 3.660 47.942", "Si 2.986 7.802 40.853", "Si 0.967 3.231 50.885", "Si 4.261 2.694 38.740", "Si 1.924 8.236 38.183", "H 2.606 0.671 52.447", "H 4.770 3.609 51.876", "H 1.354 4.396 54.510", "H 5.333 7.725 54.144", "O 3.313 8.881 37.613", "O 0.949 1.370 43.251", "O 1.432 2.648 47.448", "O 5.100 1.304 42.536", "O 6.108 6.736 49.158", "O 2.795 2.445 38.063", "O 2.723 1.692 41.374", "O 1.850 7.338 48.342", "O 2.905 5.140 52.645", "O 1.571 7.536 44.757", "O 4.170 4.100 39.514", "O 6.091 5.531 40.657", "O 6.500 7.616 46.690", "O 0.743 3.496 41.717", "O 5.483 7.236 51.678", "O 4.759 1.597 39.814", "O 5.525 3.155 47.376", "O 1.567 8.754 50.549", "O 3.195 5.849 43.667", "O 0.625 9.059 37.738", "O 3.573 1.727 46.311", "O 6.099 9.043 44.448", "O 5.776 2.139 44.945", "O 5.104 4.291 42.780", "O 2.591 0.475 48.417", "O 0.521 4.199 52.108", "O 0.326 9.074 52.838", "O 2.567 3.407 50.671", "O 1.316 0.335 46.142", "O 1.931 8.348 39.773", "O 2.746 3.275 43.429", "O 5.295 2.773 37.521", "O 0.619 5.163 47.432", "O 4.164 8.862 41.093", "O 3.667 6.456 40.297", "O 0.173 3.653 49.554", "O 2.124 7.654 42.191", "O 0.743 6.530 53.349", "O 4.240 4.156 45.337", "O 1.755 6.697 37.705", "O 0.628 1.699 51.240", "O 3.967 8.093 49.708", "O 5.228 6.046 38.121", "O 4.093 5.508 50.301", "O 0.579 5.746 43.071", "F 0.868 3.981 38.829"]}, "notes_on_the_results": {"warnings": ["At the interface r²SCAN puts F 1.31 eV lower in place of O, so the main values aren't those of its lowest site."]}, "run_times": ["r²SCAN relaxation in our DFT code, 53 runs (173 to 347 atoms): 79 to 1,752 s each on 16 vCPUs (AMD EPYC, Intel Xeon).", "search of the dopant's sites with the learned potential PET-MAD (173 atoms): 746 s on 16 vCPUs (Intel Xeon).", "r²SCAN single point in our DFT code, 20 runs (2 to 347 atoms): 4 to 323 s each on 16 vCPUs (AMD EPYC).", "r²SCAN single point in our DFT code, 6 runs (173 to 347 atoms): 352 to 597 s each on 32 vCPUs (AMD EPYC).", "HSE06 single point in our DFT code, 5 runs (173 to 174 atoms): 136 to 228 s each on 32 vCPUs (AMD EPYC).", "HSE06 single point in our DFT code, 4 runs (173 to 174 atoms): 178 to 322 s each on 60 vCPUs (AMD EPYC, Intel Xeon).", "HSE06 single point in our DFT code, 3 runs (2 to 173 atoms): 7 to 112 s each on 16 vCPUs (AMD EPYC).", "r²SCAN relaxation in our DFT code (347 atoms): 1,113 s on 32 vCPUs (AMD EPYC).", "r²SCAN band edges of a bulk crystal in our DFT code, 2 runs (2 atoms): 4 to 5 s each on 16 vCPUs (AMD EPYC).", "HSE06 band edges of a bulk crystal in our DFT code (2 atoms): 6 s on 16 vCPUs (AMD EPYC)."]}